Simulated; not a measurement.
{"formula": "U3Rh3Sb4", "space_group": "I-43d", "property": "plasma frequency and Fermi velocity", "method": {"name": "r²SCAN", "program": "The DFT code and BoltzTraP2 26.3.1", "known_error": "In our tests on 28 metals, its plasma frequencies missed the measured ones by 13% in the median and were mostly too high, most of all in the magnets Fe and FeSn, at 1.7 and 2.6 times the measured."}, "notes": ["BoltzTraP2 interpolated the bands from 226 irreducible k-points. The sums over the Fermi surface are at 300 K, without spin–orbit coupling, averaged over magnetic domains. The plasma frequency is Drude's, unscreened. All electrons are taken to have one mean free path λ, which isn't calculated. Correlations that make electrons heavier are left out.", "In reality an actinide's 5f bands are much changed by spin–orbit coupling and by correlation, which are left out, so these figures are only a rough guide wherever those bands reach the Fermi level.", "These are the figures of the magnetic order that is given, and can change much with that order.", "The remaining notes are on the crystal's structure and ground state.", "A partly filled 5f shell has several states in r²SCAN, and a calculation can end in one that is up to 0.1 eV per atom above the lowest, with another gap and another ranking of the magnetic orders. In our tests, r²SCAN's volumes for metals with moments on uranium ran from 4% too small to 7% too large.", "DFT can miss strong correlation in the 5f bands of uranium, so the real states at the Fermi level may be quite different.", "r²SCAN can give a metal moments that are too large, or that the real one lacks, and can choose the wrong order."], "caution": "The crystal's structure or ground state is in some doubt; see the notes after the results.", "structure": {"cell": {"a": 9.674}, "sites": [["U", "12a", 0.375, 0, 0.25], ["Rh", "12b", 0.875, 0, 0.25], ["Sb", "16c", 0.0817, 0.0817, 0.0817]], "relaxed_in": "r²SCAN", "starting_structure": "a calculated one from the Materials Project"}, "values": {"plasma_frequency_eV": 1.24, "rms_fermi_velocity_1e5_m_per_s": 1.18, "resistivity_times_mean_free_path_1e-16_ohm_m2": 41.8}, "ground_state": {"method": "r²SCAN", "program": "dft", "energy_above_hull_meV_per_atom": 0, "magnetic_order": "antiferromagnetic", "kind_of_order_is_decided_in_this_method": false}, "notes_on_the_results": {"notes": ["On their own k-mesh, these sums have 0.95 states per eV and atom at the Fermi level.", "The remaining notes are on the crystal's structure and ground state.", "The ground state's moments on uranium are the spins alone, without the orbital moments that spin–orbit coupling brings. The real moments on uranium, and their order, may be quite different, and in many such metals they vanish.", "The magnetic order is undecided, since the lowest states are too close to rank with confidence.", "In its magnetic order, a distortion strains the crystal by up to 0.3% and shifts atoms by up to 0.02 Å, which is averaged out in the structure that is given."]}, "run_times": {"this_property": ["r²SCAN single point with band energies, 5 runs (20 atoms, 6×6×6 k-mesh, spin-polarised): from 2.4 min (bands at 37 k-points) to 9.0 min (bands at 320 k-points) on 16 vCPUs (AMD EPYC), summing to 27 min.", "BoltzTraP2, band interpolation and Boltzmann transport, 3 runs (20 atoms, 28 bands): from 4 s (37 irreducible k-points) to 6 s (226 irreducible k-points) on 4 vCPUs, summing to 14 s.", "Together these used 7.1 vCPU-hours."]}}